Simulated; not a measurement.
{"material": "amorphous Ge₀.₆Zr₀.₄O₂ on monolayer WS₂", "family": "amorphous insulators on monolayer channels", "design": {"channel": "WS2", "host": "Ge", "guest": "Zr", "share": 0.4, "nitrogen": 0}, "what": "one periodic stack of amorphous Ge₀.₆Zr₀.₄O₂ and monolayer WS₂, with two interfaces", "formula": "W12Zr16Ge24H8O84S24", "method": "A stack is periodic, with one perfect trigonal prismatic sheet of 12 formula units between the two faces of a film of the insulator. The film was melted and quenched alone by the learned potential PET-MAD, with every mass set to 25 u, and four hydrogens on each face, which extra anions balance (two H₂O in an oxide). Restraints kept it within 21 Å, the anions apart, and each hydrogen on an anion near its face. That potential, with D3's dispersion, laid the sheet on the film and set the stack's height. Then r²SCAN+rVV10 relaxed its atoms for up to about eight steps at Γ, and r²SCAN at one other k-point lined up the sheet and the film's middle by the potentials at their atoms. The insulator's edges are medians over 6 cells of the glass alone, which PET-MAD quenched and r²SCAN relaxed. They are from PBE0 with 1/ε∞ of exact exchange, in one snapshot of PET-MAD's zero-point and 300 K vibrations. The sheet is cut from the 2H crystal, as r²SCAN+rVV10 relaxes that. Its edges are the free sheet's in HSE06, each moved as spin–orbit coupling moves r²SCAN's. The code is our DFT code, but for the crystal, the spin–orbit shifts and the glass's ε∞, which are VASP's.", "check_against_measurements": {"summary": "This method failed its check, against 20 barriers for holes by photoemission on MoS₂ and WS₂ of one or more layers. A change of insulator was 1.31 eV off (root mean square), where 0.5 was allowed and predicting no change gives 1.28. The values were 1.0 eV off, and the worst, one each of TiO₂ and ZnO, 2.5 eV. Three changes of channel on silica were 0.95 eV off, against 0.57. Six conduction edges by internal photoemission were from 0.4 eV too low to 1.4 eV too high. These figures are from before hydrogen was tethered to the anions in the melt. The channel's gap, which the barrier for electrons subtracts, is unchecked, as are the density, the permittivity and the bonds.", "properties": {}}, "caveats": ["The barriers rest on the dipoles of the film's faces, which the potential and the assumed amount of hydrogen set, and the standard errors leave that out. The potential feels no long-range field, and nothing keeps a film unpolarised. So a stack's barriers are for the film's middle, between faces whose own can differ by 2 eV. An insulator that is grown on a sheet may meet it quite differently, and its screening of the sheet's gap isn't included.", "A stack has a gap if r²SCAN gives it over 0.3 eV at its one k-point. The others are averaged in, and the mean is unsound if they are the majority.", "By our own rule, a cell is partly crystallised if its cations' strongest Bragg peak is over half a perfect crystal's. Glassy ones have 0.15 to 0.4 of it, and some lie between.", "The hybrid's gaps of these glasses can miss those of real films by about 2 eV either way. Silica's is 9.9 eV against a measured 8.9 (Afanas'ev and Stesmans, 2000).", "The quick quench leaves defects in some films, such as molecules of water, or silicon with under four anions."], "this_stack": {"electron_barrier_ev": 0.665, "hole_barrier_ev": 3.581, "r2scan_gap_at_one_k_point_ev": 2.415}, "mean_of_all_stacks": {"electron_barrier_ev": 1.035, "hole_barrier_ev": 3.21, "percent_with_a_gap": 93.75}, "partly_crystallised": false, "strongest_bragg_peak_of_the_cations": 0.206, "closest_pair_across_without_hydrogen": {"atoms": "S–O", "angstrom": 2.81}, "hydrogens_on_no_anion": 0, "oxygens_with_two_or_more_hydrogens": 1, "quench_ps": 15.3, "structure_from_learned_potential": {"lattice_angstrom": [[10.97, 0.0, 0.0], [-5.485, 9.5, 0.0], [0.0, 0.0, 25.799]], "sites_fractional": [["W", 0.1516, 0.6698, 0.054], ["S", 0.8177, 0.3358, 0.9948], ["S", 0.8187, 0.3366, 0.1159], ["W", 0.3181, 0.0038, 0.0534], ["S", 0.984, 0.6697, 0.9947], ["S", 0.9856, 0.6705, 0.115], ["W", 0.1516, 0.1696, 0.0539], ["S", 0.8181, 0.8369, 0.9937], ["S", 0.8177, 0.8367, 0.115], ["W", 0.3189, 0.5038, 0.0539], ["S", 0.9845, 0.1702, 0.994], ["S", 0.9857, 0.1697, 0.1148], ["W", 0.4846, 0.8363, 0.0538], ["S", 0.1503, 0.502, 0.9941], ["S", 0.153, 0.5046, 0.1148], ["W", 0.486, 0.3366, 0.0544], ["S", 0.1511, 0.0032, 0.9932], ["S", 0.1524, 0.0041, 0.1144], ["W", 0.6517, 0.6696, 0.0541], ["S", 0.3192, 0.3366, 0.9936], ["S", 0.3183, 0.3369, 0.1144], ["W", 0.8179, 0.0028, 0.0546], ["S", 0.4852, 0.6698, 0.9933], ["S", 0.4847, 0.6701, 0.1142], ["W", 0.6519, 0.1695, 0.0552], ["S", 0.3178, 0.8361, 0.9929], ["S", 0.3167, 0.8379, 0.1131], ["W", 0.8174, 0.5022, 0.0551], ["S", 0.4876, 0.1706, 0.9941], ["S", 0.4835, 0.169, 0.115], ["W", 0.9843, 0.8372, 0.0544], ["S", 0.6525, 0.5028, 0.994], ["S", 0.651, 0.5033, 0.1153], ["W", 0.9845, 0.3364, 0.0549], ["S", 0.652, 0.0039, 0.9939], ["S", 0.6504, 0.0014, 0.115], ["Zr", 0.8878, 0.311, 0.5923], ["O", 0.5004, 0.0184, 0.7148], ["Ge", 0.2248, 0.8478, 0.5353], ["O", 0.3166, 0.0322, 0.5421], ["O", 0.6503, 0.3658, 0.8749], ["O", 0.5713, 0.5703, 0.5742], ["O", 0.1437, 0.1024, 0.614], ["O", 0.9332, 0.0427, 0.7018], ["O", 0.0538, 0.3064, 0.6346], ["O", 0.7849, 0.1697, 0.6612], ["Zr", 0.9521, 0.6868, 0.6268], ["Zr", 0.2256, 0.408, 0.7015], ["Ge", 0.8328, 0.1496, 0.3569], ["O", 0.2374, 0.7575, 0.359], ["Zr", 0.0133, 0.5309, 0.7444], ["O", 0.3233, 0.3953, 0.6302], ["Zr", 0.3209, 0.1003, 0.4456], ["Ge", 0.4858, 0.9365, 0.3643], ["Zr", 0.7803, 0.8174, 0.6926], ["Ge", 0.4978, 0.1498, 0.5623], ["O", 0.5202, 0.3171, 0.5799], ["Ge", 0.1663, 0.266, 0.5994], ["Ge", 0.542, 0.5123, 0.3852], ["O", 0.7021, 0.5265, 0.3576], ["O", 0.8155, 0.4077, 0.4206], ["O", 0.2384, 0.5555, 0.5759], ["O", 0.1489, 0.3247, 0.4306], ["O", 0.3216, 0.2398, 0.5006], ["Ge", 0.5001, 0.2352, 0.8429], ["O", 0.7731, 0.2395, 0.3177], ["Zr", 0.5383, 0.4524, 0.6442], ["Ge", 0.4544, 0.4681, 0.7809], ["Ge", 0.6833, 0.7555, 0.5614], ["Ge", 0.2254, 0.3203, 0.4875], ["O", 0.8703, 0.2205, 0.4201], ["O", 0.8173, 0.0875, 0.2278], ["O", 0.9038, 0.7375, 0.4292], ["O", 0.9733, 0.6404, 0.6987], ["O", 0.9844, 0.166, 0.3318], ["O", 0.4207, 0.8046, 0.2046], ["Zr", 0.1987, 0.3028, 0.3464], ["O", 0.5468, 0.7525, 0.5181], ["O", 0.5148, 0.2858, 0.6848], ["Zr", 0.291, 0.0858, 0.3134], ["Ge", 0.2503, 0.7416, 0.4272], ["O", 0.2947, 0.4796, 0.7856], ["Ge", 0.8719, 0.5776, 0.3955], ["O", 0.3585, 0.8068, 0.539], ["Ge", 0.3055, 0.6347, 0.8189], ["Ge", 0.4202, 0.1052, 0.6843], ["O", 0.6688, 0.9944, 0.373], ["O", 0.5352, 0.2099, 0.492], ["O", 0.0385, 0.7409, 0.5295], ["O", 0.9797, 0.8698, 0.667], ["O", 0.1014, 0.2648, 0.5377], ["O", 0.7246, 0.622, 0.6626], ["O", 0.7085, 0.8703, 0.6142], ["O", 0.4205, 0.0489, 0.3808], ["O", 0.2735, 0.1868, 0.3843], ["Ge", 0.8168, 0.4956, 0.8527], ["Ge", 0.7343, 0.7237, 0.8272], ["O", 0.2246, 0.208, 0.2864], ["O", 0.5006, 0.2408, 0.3017], ["Ge", 0.0024, 0.927, 0.4038], ["O", 0.8292, 0.662, 0.8621], ["Zr", 0.595, 0.9609, 0.6475], ["O", 0.0507, 0.6185, 0.4254], ["Zr", 0.7269, 0.2179, 0.4778], ["O", 0.8442, 0.4612, 0.79], ["O", 0.7902, 0.7639, 0.7641], ["Ge", 0.255, 0.673, 0.626], ["Ge", 0.1112, 0.6016, 0.327], ["Zr", 0.6969, 0.3671, 0.3047], ["O", 0.6482, 0.897, 0.7125], ["O", 0.7927, 0.8307, 0.5011], ["O", 0.2777, 0.5926, 0.8846], ["O", 0.0165, 0.3411, 0.7328], ["O", 0.1087, 0.0097, 0.4578], ["O", 0.2775, 0.9436, 0.2592], ["O", 0.1833, 0.6454, 0.2648], ["O", 0.4469, 0.3091, 0.7923], ["O", 0.6671, 0.0248, 0.4804], ["O", 0.4302, 0.7755, 0.6403], ["O", 0.186, 0.5726, 0.6831], ["Zr", 0.5802, 0.9822, 0.7797], ["Zr", 0.5385, 0.4283, 0.5096], ["O", 0.1075, 0.4563, 0.3573], ["O", 0.2369, 0.6007, 0.4677], ["O", 0.3724, 0.4868, 0.5045], ["O", 0.6821, 0.1815, 0.564], ["O", 0.8939, 0.4792, 0.6103], ["O", 0.9533, 0.5044, 0.8913], ["O", 0.4002, 0.4705, 0.3455], ["Ge", 0.8814, 0.1679, 0.7174], ["O", 0.4584, 0.5021, 0.7138], ["O", 0.9203, 0.3505, 0.5117], ["O", 0.8408, 0.737, 0.5747], ["O", 0.4681, 0.0562, 0.6236], ["O", 0.7466, 0.5457, 0.4984], ["O", 0.5071, 0.3861, 0.4327], ["Zr", 0.6697, 0.8641, 0.4419], ["O", 0.4608, 0.7861, 0.8056], ["O", 0.1652, 0.6437, 0.793], ["O", 0.3597, 0.1615, 0.8869], ["Ge", 0.3581, 0.6446, 0.5229], ["O", 0.7355, 0.8699, 0.8562], ["O", 0.1713, 0.7714, 0.6102], ["O", 0.9367, 0.5734, 0.3305], ["O", 0.5976, 0.6707, 0.4158], ["Ge", 0.8784, 0.7235, 0.5038], ["O", 0.1888, 0.2187, 0.7139], ["O", 0.7858, 0.1209, 0.7748], ["O", 0.7448, 0.433, 0.2331], ["O", 0.2432, 0.0105, 0.6987], ["O", 0.5236, 0.1005, 0.8201], ["O", 0.095, 0.9269, 0.3503], ["O", 0.4743, 0.8791, 0.3012], ["O", 0.444, 0.818, 0.4174], ["O", 0.2534, 0.88, 0.4622], ["O", 0.8576, 0.9497, 0.4044], ["Ge", 0.3302, 0.8199, 0.2581], ["Ge", 0.1087, 0.0522, 0.6806], ["Zr", 0.0236, 0.4235, 0.4381], ["O", 0.5578, 0.588, 0.828], ["H", 0.8977, 0.1005, 0.2476], ["H", 0.5186, 0.8502, 0.2147], ["H", 0.7861, 0.1426, 0.2469], ["H", 0.8359, 0.5005, 0.22], ["H", 0.3518, 0.2333, 0.9057], ["H", 0.8307, 0.9477, 0.8587], ["H", 0.971, 0.5696, 0.9195], ["H", 0.1777, 0.5519, 0.8911]]}, "structure_after_r2scan": {"lattice_angstrom": [[10.97, 0.0, 0.0], [-5.485, 9.5, 0.0], [0.0, 0.0, 25.799]], "sites_fractional": [["W", 0.1322, 0.6542, 0.0539], ["S", 0.7986, 0.3207, 0.9937], ["S", 0.7994, 0.3205, 0.1154], ["W", 0.299, 0.9881, 0.0537], ["S", 0.9648, 0.6547, 0.994], ["S", 0.966, 0.6551, 0.1151], ["W", 0.1331, 0.1548, 0.0537], ["S", 0.7993, 0.8213, 0.993], ["S", 0.7991, 0.8219, 0.1147], ["W", 0.3003, 0.4882, 0.0538], ["S", 0.9661, 0.1551, 0.9929], ["S", 0.9663, 0.1542, 0.1145], ["W", 0.4654, 0.8208, 0.0535], ["S", 0.1327, 0.4871, 0.9936], ["S", 0.1332, 0.488, 0.1148], ["W", 0.4662, 0.3211, 0.0543], ["S", 0.1325, 0.9881, 0.9928], ["S", 0.133, 0.9887, 0.1149], ["W", 0.6324, 0.6547, 0.0539], ["S", 0.3004, 0.3214, 0.9929], ["S", 0.2992, 0.3213, 0.1148], ["W", 0.7991, 0.9882, 0.0536], ["S", 0.4665, 0.6546, 0.9927], ["S", 0.4659, 0.655, 0.1146], ["W", 0.6326, 0.1543, 0.0544], ["S", 0.2985, 0.8212, 0.9927], ["S", 0.298, 0.8209, 0.1138], ["W", 0.7983, 0.4871, 0.0546], ["S", 0.4673, 0.1549, 0.9937], ["S", 0.4655, 0.154, 0.1153], ["W", 0.9661, 0.8224, 0.0541], ["S", 0.6326, 0.4879, 0.9935], ["S", 0.6318, 0.4882, 0.1152], ["W", 0.9658, 0.321, 0.0542], ["S", 0.6323, 0.9884, 0.9928], ["S", 0.632, 0.9866, 0.1142], ["Zr", 0.8971, 0.3162, 0.5915], ["O", 0.5071, 0.0225, 0.7149], ["Ge", 0.2319, 0.8555, 0.5359], ["O", 0.3227, 0.0386, 0.5444], ["O", 0.6479, 0.3641, 0.8742], ["O", 0.5785, 0.5754, 0.5741], ["O", 0.145, 0.1042, 0.6141], ["O", 0.9379, 0.0444, 0.7032], ["O", 0.0617, 0.3113, 0.6342], ["O", 0.7923, 0.1719, 0.6603], ["Zr", 0.9576, 0.6902, 0.6275], ["Zr", 0.2308, 0.4118, 0.7007], ["Ge", 0.84, 0.1564, 0.3569], ["O", 0.2434, 0.7657, 0.3603], ["Zr", 0.0126, 0.5299, 0.7448], ["O", 0.3304, 0.3979, 0.6293], ["Zr", 0.3284, 0.1095, 0.4445], ["Ge", 0.4922, 0.9437, 0.3649], ["Zr", 0.7856, 0.8203, 0.694], ["Ge", 0.5057, 0.1552, 0.562], ["O", 0.5276, 0.3226, 0.579], ["Ge", 0.1732, 0.2694, 0.599], ["Ge", 0.5501, 0.5187, 0.3858], ["O", 0.7114, 0.5351, 0.3585], ["O", 0.8239, 0.4151, 0.4205], ["O", 0.2439, 0.5614, 0.5763], ["O", 0.1574, 0.3334, 0.4304], ["O", 0.3282, 0.2452, 0.5009], ["Ge", 0.4986, 0.2349, 0.8417], ["O", 0.78, 0.2472, 0.3184], ["Zr", 0.5467, 0.4571, 0.6438], ["Ge", 0.4593, 0.4684, 0.7792], ["Ge", 0.6909, 0.7611, 0.5619], ["Ge", 0.2316, 0.3251, 0.4873], ["O", 0.8789, 0.2277, 0.4204], ["O", 0.7662, 0.0455, 0.2336], ["O", 0.9129, 0.7464, 0.4295], ["O", 0.98, 0.6451, 0.699], ["O", 0.9925, 0.174, 0.3322], ["O", 0.4478, 0.8371, 0.2045], ["Zr", 0.2069, 0.3136, 0.3459], ["O", 0.5532, 0.7584, 0.5193], ["O", 0.5249, 0.2907, 0.6839], ["Zr", 0.3004, 0.0973, 0.3132], ["Ge", 0.2568, 0.7493, 0.4282], ["O", 0.2986, 0.4785, 0.7832], ["Ge", 0.8814, 0.5863, 0.3958], ["O", 0.3644, 0.8127, 0.5392], ["Ge", 0.3085, 0.6315, 0.8179], ["Ge", 0.4284, 0.11, 0.6843], ["O", 0.6755, 0.0037, 0.3745], ["O", 0.5406, 0.2128, 0.4915], ["O", 0.0458, 0.7479, 0.5297], ["O", 0.9853, 0.8729, 0.668], ["O", 0.1071, 0.2679, 0.5374], ["O", 0.733, 0.6262, 0.6624], ["O", 0.7143, 0.8729, 0.6153], ["O", 0.4257, 0.0551, 0.3808], ["O", 0.281, 0.1964, 0.3838], ["Ge", 0.8148, 0.4937, 0.8526], ["Ge", 0.7332, 0.7227, 0.8288], ["O", 0.2336, 0.2199, 0.2863], ["O", 0.5089, 0.2534, 0.3045], ["Ge", 0.0092, 0.9353, 0.4031], ["O", 0.8291, 0.6608, 0.8626], ["Zr", 0.6011, 0.9642, 0.6483], ["O", 0.0574, 0.626, 0.4268], ["Zr", 0.7345, 0.2235, 0.4773], ["O", 0.8422, 0.4632, 0.7891], ["O", 0.787, 0.7607, 0.7651], ["Ge", 0.2597, 0.678, 0.6269], ["Ge", 0.1219, 0.613, 0.3258], ["Zr", 0.7066, 0.3766, 0.3045], ["O", 0.654, 0.9007, 0.713], ["O", 0.7998, 0.8379, 0.5015], ["O", 0.2912, 0.5876, 0.8831], ["O", 0.0212, 0.3433, 0.7322], ["O", 0.1162, 0.0199, 0.4568], ["O", 0.2915, 0.9557, 0.2608], ["O", 0.198, 0.6587, 0.2643], ["O", 0.4544, 0.3101, 0.7887], ["O", 0.6783, 0.0314, 0.4818], ["O", 0.4355, 0.7792, 0.6405], ["O", 0.1905, 0.5756, 0.6832], ["Zr", 0.5841, 0.9839, 0.7805], ["Zr", 0.5451, 0.4347, 0.5093], ["O", 0.1153, 0.4661, 0.3567], ["O", 0.2445, 0.6078, 0.4681], ["O", 0.3773, 0.4916, 0.5053], ["O", 0.6913, 0.1914, 0.563], ["O", 0.9028, 0.4835, 0.6109], ["O", 0.9507, 0.4987, 0.8898], ["O", 0.4095, 0.4811, 0.3463], ["Ge", 0.8858, 0.1701, 0.7175], ["O", 0.4659, 0.5069, 0.7123], ["O", 0.9287, 0.3571, 0.5112], ["O", 0.8482, 0.7427, 0.5747], ["O", 0.479, 0.0628, 0.6236], ["O", 0.7533, 0.553, 0.4977], ["O", 0.5126, 0.3896, 0.4326], ["Zr", 0.6758, 0.8699, 0.4422], ["O", 0.4611, 0.7833, 0.8022], ["O", 0.1643, 0.6374, 0.7939], ["O", 0.3527, 0.1626, 0.8827], ["Ge", 0.3644, 0.6504, 0.5235], ["O", 0.7332, 0.8687, 0.8571], ["O", 0.1765, 0.7762, 0.6107], ["O", 0.9472, 0.584, 0.3309], ["O", 0.6032, 0.6733, 0.4191], ["Ge", 0.8861, 0.731, 0.5038], ["O", 0.1946, 0.2227, 0.7132], ["O", 0.7879, 0.1256, 0.7742], ["O", 0.7537, 0.44, 0.2337], ["O", 0.2511, 0.0164, 0.6977], ["O", 0.5233, 0.0999, 0.8195], ["O", 0.1028, 0.9365, 0.3498], ["O", 0.482, 0.8813, 0.3031], ["O", 0.4509, 0.8266, 0.4185], ["O", 0.2609, 0.889, 0.463], ["O", 0.8617, 0.9539, 0.4037], ["Ge", 0.346, 0.8337, 0.2571], ["Ge", 0.114, 0.0554, 0.6809], ["Zr", 0.0316, 0.4311, 0.4375], ["O", 0.5571, 0.5854, 0.8278], ["H", 0.859, 0.0646, 0.2439], ["H", 0.5452, 0.8869, 0.2165], ["H", 0.7671, 0.1309, 0.2449], ["H", 0.8279, 0.5005, 0.211], ["H", 0.3531, 0.2325, 0.9056], ["H", 0.8178, 0.9288, 0.8769], ["H", 0.9679, 0.5612, 0.9191], ["H", 0.1919, 0.5425, 0.892]]}, "definitions": "The barrier for holes is the channel's valence edge less the insulator's, and that for electrons is the insulator's conduction edge less the channel's. By our own rule, the glass's valence edge passes over one filled level for every 20 anions, which in oxides usually puts it 0.2 to 0.7 eV under the highest, and with nitrogen can put it further. Its conduction edge passes over up to as many empty levels that are spread over fewer than ten atoms.", "run_times": ["r²SCAN and HSE06 on the channel in our DFT code, 2 runs (3 to 12 atoms): 22 to 28 s each on 16 vCPUs (AMD EPYC, Intel Xeon).", "melt, quench and vibrations of the glass with PET-MAD, 6 runs (105 atoms): 1,312 to 3,438 s each on 4 vCPUs (AMD EPYC, Intel Xeon).", "r²SCAN relaxation of the glass in our DFT code, 6 runs (105 atoms): 125 to 722 s each on 16 vCPUs (AMD EPYC, Intel Xeon).", "levels of the glass in our DFT code, once with HSE06 and twice with dielectric-dependent PBE0, 6 runs (105 atoms): 249 to 643 s each on 16 vCPUs (AMD EPYC, Intel Xeon).", "melt and quench of the film with PET-MAD, 16 runs (132 atoms): 806 to 3,617 s each on 4 vCPUs (AMD EPYC, Intel Xeon).", "relaxation of the sheet on the film with PET-MAD and D3, 16 runs (168 atoms): 382 to 946 s each on 4 vCPUs (AMD EPYC, Intel Xeon).", "r²SCAN+rVV10 relaxation of the stack in our DFT code, 16 runs (168 atoms): 64 to 128 s each on 16 vCPUs (AMD EPYC, Intel Xeon)."]}